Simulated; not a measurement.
{"formula": "CuAuTe", "space_group": "C2/m", "property": "one free layer's structure and bands, and the energy to peel it off the crystal", "method": {"name": "r²SCAN+rVV10", "program": "dft", "known_error": "In our tests its exfoliation energies lay within the wide scatter of measurements for three crystals and 35% under the one measurement for a fourth, and of gapless layers only graphene has been compared, whose work function it put 0.3 eV too low."}, "notes": ["The layer's values leave out spin–orbit coupling.", "The shortest contact between the crystal's layers is Te–Te.", "The layer was relaxed with about 14 Å of vacuum between its images, keeping its symmetry, and wasn't tested for distortions or unstable vibrations. Its cell is converged to about 0.3% by its stress, with any steps made between relaxations in fixed cells.", "The space group and the ground state are the bulk crystal's, as are the sizes of the errors in the later notes, though their warnings about the method hold for the layer too."], "caution": "The crystal's structure or ground state is in some doubt; see the notes after the results.", "structure": {"free_layer": {"layer_group_in_its_standard_setting": "c2/m11", "cell": {"a": 3.662, "b": 4.882, "gamma": 112.03}, "columns": ["element", "x", "y", "height_Å"], "atoms": [["Cu", 0.8996, 0.7993, -0.938], ["Cu", 0.1004, 0.2008, 0.938], ["Au", 0.6049, 0.2098, -1.047], ["Au", 0.3951, 0.7902, 1.047], ["Te", 0.2747, 0.5495, -2.458], ["Te", 0.7253, 0.4505, 2.458]], "relaxed_in": "r²SCAN+rVV10"}, "bulk_crystal": {"cell": {"a": 8.963, "b": 3.721, "c": 8.022, "beta": 106.08}, "sites": [["Cu", "4i", 0.1322, 0, 0.115], ["Au", "4i", 0.4343, 0, 0.1418], ["Te", "4i", 0.1974, 0, 0.6839]], "relaxed_in": "r²SCAN+rVV10", "starting_structure": "a calculated one from the Alexandria database"}}, "values": {"exfoliation_energy_meV_per_Å2": 25.4, "exfoliation_energy_meV_per_atom": 71, "layer_band_gap_eV": 0.0, "layer_states_at_fermi_level_per_eV_per_atom": 0.24, "layer_work_function_eV": 4.58, "layer_magnetic_order": "none", "layer_thickness_between_outermost_nuclei_Å": 4.92, "layer_strain_when_freed_percent": {"least": -1.6, "greatest": 1.0}, "layer_spacing_in_the_crystal_Å": 7.71, "shortest_contact_between_layers_Å": 3.82}, "ground_state": {"method": "r²SCAN+rVV10", "program": "dft", "energy_above_hull_meV_per_atom": 95, "magnetic_order": "none"}, "notes_on_the_results": {"notes": ["The remaining notes are on the crystal's structure and ground state.", "Started from a learned potential's guess instead, DFT relaxes the crystal into another form, with space group C2/m and 20.78 Å³ per atom, which is 7 meV per atom lower, and which the energy above the hull doesn't count."]}, "run_times": {"this_property": ["r²SCAN+rVV10 single point, 10 runs (6 atoms): from 7 s (225 k-points, cell with vacuum) to 32 s (2,025 k-points) on 16 vCPUs, summing to 3.2 min.", "r²SCAN+rVV10 relaxation in a fixed cell, 5 runs (6 atoms, 225 k-points, cell with vacuum): from 8 s to 17 s (both of those: 4 steps) on 16 vCPUs, summing to 61 s.", "r²SCAN+rVV10 single point with band energies (6 atoms, 225 k-points, bands at 218 k-points, cell with vacuum): 8 s on 16 vCPUs (AMD EPYC).", "Together these used 70 vCPU-minutes."]}}